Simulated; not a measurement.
{"formula": "HgMn3O7", "space_group": "R-3", "property": "orbital make-up of the electronic states", "method": {"name": "r²SCAN+U (U = 1.7 eV on Mn), with Löwdin's projections of the states", "program": "our DFT code", "known_error": "In our tests on eleven compounds of Cr to Ni, VASP's U, which acts on other orbitals than our DFT code's, gave the d states 1 to 9 points more of the valence edge, in one made the lowest empty state another band's, and moved the d states' centre up by up to 0.4 eV and the anion's p down by up to 0.6 in the five where those were compared, while another choice of orbitals often changes a share by 10 to 60% of itself."}, "notes": ["Our DFT code projects the states on free atoms' orbitals, made orthogonal by Löwdin's method, and our own script averages over energy, so counts and shares are approximate.", "A shell's centre is the mean energy of the middle 80% of its filled states, over all its element's atoms, and its marks are the means around their 10% and 90% points. Its count includes its share of the bonds, so a formally empty shell has one too.", "What a shell has below the lowest energy that is counted, as in the 2s bands of N, O and F, is left out, so its count can be short.", "Energies are from the valence-band top, and states are counted down to −12 eV, or −17 for Hg 5d. A shell may have gaps between its marks, so its centre is a mean and needn't be a level. Weight in a distant band can pull a mark far out, and the centre too.", "The U lowers the filled states of the shell that it acts on and raises the empty ones, so these figures depend on its size.", "The shares of the highest filled and the lowest empty state are means over any states that are degenerate with them. Those within 0.3 eV can differ, since a flatter band nearby can outweigh that state.", "The rest of the states lies in shells that aren't named, such as most elements' outer s, or in no orbital, as between the atoms. Most metals' empty p shells aren't projected on, so their neighbours' counts and shares take in part of that weight.", "These states are calculated without spin–orbit coupling, which would split Hg 5d.", "The remaining notes are on the crystal's structure and ground state.", "In our tests on oxides, the gap in r²SCAN with a U missed measured ones by 0.5 eV on average, and was about as often too wide as too narrow.", "r²SCAN+U can choose the wrong magnetic order, or give one to a crystal that really has none."], "caution": "The crystal's structure or ground state is in some doubt; see the notes after the results.", "values": {"filled_shells": {"Hg 5d": {"electrons_per_atom": 9.8, "centre_eV": -4.98, "lower_mark_eV": -6.3, "upper_mark_eV": -2.5}, "Mn 3d": {"electrons_per_atom": 4.8, "centre_eV": -3.99, "lower_mark_eV": -6.2, "upper_mark_eV": -1.4}, "O 2p": {"electrons_per_atom": 4.9, "centre_eV": -3.05, "lower_mark_eV": -5.9, "upper_mark_eV": -0.8}}, "shares_within_0.3_eV_of_the_valence_band_top_percent": {"O 2p": 75, "Mn 3d": 18, "Hg 5d": 5, "the rest": 2}, "shares_within_0.3_eV_of_the_conduction_band_bottom_percent": {"Mn 3d": 48, "O 2p": 30, "Hg 5d": 1, "the rest": 21}, "shares_of_the_highest_filled_state_percent": {"O 2p": 75, "Mn 3d": 17, "Hg 5d": 6, "the rest": 2}, "shares_of_the_lowest_empty_state_percent": {"Mn 3d": 49, "O 2p": 28, "Hg 5d": 1, "the rest": 23}, "other_spins_edge_below_the_valence_band_top_eV": 0.43, "other_spins_edge_above_the_conduction_band_bottom_eV": 0.78, "top_and_bottom_have_opposite_spins": false}, "structure": {"cell": {"a": 7.576, "c": 16.209}, "sites": [["Hg", "6c", 0, 0, 0.1447], ["Mn", "18f", 0.0493, 0.2458, 0.664], ["O", "6c", 0, 0, 0.2761], ["O", "18f", 0.0441, 0.2403, 0.3934], ["O", "18f", 0.058, 0.266, 0.936]], "relaxed_in": "r²SCAN+U (U = 1.7 eV on Mn)", "starting_structure": "a guess, made by putting other elements into another crystal's structure, and relaxing or resizing it with learned potentials"}, "ground_state": {"method": "r²SCAN+U", "program": "our DFT code", "energy_above_hull_meV_per_atom": 24, "magnetic_order": "ferromagnetic", "kind_of_order_is_decided_in_this_method": false}, "notes_on_the_results": {"notes": ["The remaining notes are on the crystal's structure and ground state.", "The magnetic order is undecided, since the lowest states are too close to rank with confidence.", "The gap depends on the order: in r²SCAN+U and on the same k-points, another state, with opposed spins and no net moment, has a gap that is 0.19 eV wider."]}, "run_times": {"this_property": ["Our DFT code, r²SCAN+U single point with density of states (22 atoms, 4×4×4 k-mesh, 9×9×9 k-mesh for the density of states, spin-polarised): 1.9 min on 16 vCPUs (Intel Xeon)."]}}